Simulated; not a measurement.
{"formula": "Lu2WO6", "space_group": "P2_12_12_1", "property": "point defect", "of": {"defect": "Mn on W's site"}, "method": {"name": "HSE06 supercell at one k-point, with the atoms held where r²SCAN left them after a search in PBEsol, and corrected for its size", "program": "VASP 6.6.1, with our DFT code for the band gap and the permittivities, and pydefect 0.10.1 for the correction", "known_error": "Twelve levels of V to Ni in five semiconductors, none an oxide or halide, lay 0.2 eV too near the valence band on average and up to 0.75."}, "notes": ["Charges from +1 to −3 were calculated, in a supercell of 72 atoms whose images lie 10.3 Å apart. There, at one mean-value k-point, away from Γ, VASP relaxed 27 defect structures with PBEsol, and then, with r²SCAN, the best at each charge that the defect held. A relaxation stops, often at its first step in the second functional, once it is predicted to gain under 4 meV more in the first or 8 meV in the second, and that gain is counted. One that runs out of steps may have up to 50 meV left. The size correction (after Kumagai and Oba) uses a static permittivity of 17.1 to 19.3 by axis.", "Only the nearest neighbours are listed, so longer bonds may be left out.", "The remaining notes are on the crystal's structure and ground state.", "In a wide-gap oxide of Ti, V, Nb, Ta, Mo or W, the gap in r²SCAN is typically 0 to 15% below the measured edge of absorption, by our tests.", "With spin–orbit coupling a gap in r²SCAN is usually too narrow, so it needn't be nearer the real one than the gap without."], "caution": "Some of these results are doubtful; see the notes after them.", "structure": {"cell": {"a": 5.135, "b": 8.94, "c": 9.753}, "sites": [["Lu", "4a", 0.0147, 0.1038, 0.4674], ["Lu", "4a", 0.04, 0.2194, 0.8736], ["W", "4a", 0.0376, 0.4948, 0.3448], ["O", "4a", 0.09, 0.8421, 0.032], ["O", "4a", 0.1778, 0.6381, 0.8182], ["O", "4a", 0.1776, 0.9543, 0.302], ["O", "4a", 0.1975, 0.6412, 0.2345], ["O", "4a", 0.2345, 0.1155, 0.0699], ["O", "4a", 0.2468, 0.5896, 0.4955]], "relaxed_in": "r²SCAN", "starting_structure": "a calculated one from the Alexandria database"}, "values": {"host_band_gap_eV": 4.97, "stable_charges": [1, 0, -1, -2, -3], "further_charges_may_be_stable": true, "transition_levels": [{"charges": "+1/0", "above_valence_band_eV": 0.45, "below_conduction_band_eV": 4.51}, {"charges": "0/-1", "above_valence_band_eV": 1.02, "below_conduction_band_eV": 3.95}, {"charges": "-1/-2", "above_valence_band_eV": 1.87, "below_conduction_band_eV": 3.1}, {"charges": "-2/-3", "above_valence_band_eV": 4.16, "below_conduction_band_eV": 0.81}]}, "ground_state": {"method": "r²SCAN", "program": "our DFT code", "energy_above_hull_meV_per_atom": 25, "magnetic_order": "none"}, "notes_on_the_results": {"notes": ["VASP then ran HSE06 on six of the defect's structures and on the perfect cell, with the atoms held. Those are the states that were stable in r²SCAN or might become so, with any other spin that lay lowest in PBEsol but that neither of the two could hold, and the hybrid hasn't tested any other charge. The valence-band top is the perfect cell's highest level, moved by r²SCAN's step from its k-point to the true top, and the gap of 5.0 eV is HSE06's by our DFT code. These values leave out spin–orbit coupling, which narrows the ground state's gap by 0.15 eV.", "As the Fermi level rises through the gap, the defect's charge goes from +1 to 0, then −1, then −2, then −3. (+1/0) lies 0.45 eV above the valence-band top and 4.51 eV below the conduction-band bottom. (0/−1) lies 1.02 eV above the valence-band top and 3.95 eV below the conduction-band bottom. (−1/−2) lies 1.87 eV above the valence-band top and 3.10 eV below the conduction-band bottom. (−2/−3) lies 4.16 eV above the valence-band top and 0.81 eV below the conduction-band bottom.", "Counting from the valence-band top, the study from r²SCAN's energies, in the same gap, has (+1/0) at 0.94 eV; (0/−1) at 1.53 eV; (−1/−2) at 1.95 eV; (−2/−3) at 4.57 eV.", "At a charge of +1, with two unpaired electrons and 51% of the atoms' spin on one Mn, it has 6 O at 1.68 to 2.04 Å, where W had 6 O at 1.84 to 2.01 Å. At a charge of 0, with three unpaired electrons and 63% of the atoms' spin on one Mn, it has 6 O at 1.75 to 1.95 Å, where W had 6 O at 1.84 to 2.01 Å. At a charge of −1, with four unpaired electrons and 74% of the atoms' spin on one Mn, it has 6 O at 1.85 to 1.96 Å, where W had 6 O at 1.84 to 2.01 Å. At a charge of −2, with three unpaired electrons and 97% of the atoms' spin on one Mn, it has 6 O at 1.85 to 1.97 Å, where W had 6 O at 1.84 to 2.01 Å. At a charge of −3, with four unpaired electrons and 95% of the atoms' spin on one Mn, it has 6 O at 1.89 to 2.14 Å, where W had 6 O at 1.84 to 2.01 Å.", "At a charge of −3 the run of a structure that isn't among the stable ones in r²SCAN didn't finish soundly, and is left out.", "At a charge of +1, HSE06 leaves a force of 1.6 eV/Å, net of any in the perfect cell, on an atom, so that state might gain up to some tenths of an eV by relaxing.", "Where Mn has a partly filled d or f shell, its levels are less sure, since its structures and spins come from semilocal functionals, and a hybrid too can misplace such a shell. At a charge of −3 a state with two unpaired electrons lay lowest in PBEsol, but had some of its charge in a band. So the one that was kept, with four unpaired electrons, may be an excited state, and that charge more stable than it seems.", "In r²SCAN another spin lay about as low at a charge of −1. The hybrid may not have been run with that spin, so such a charge may be more stable than it seems here.", "In the study in r²SCAN, the last hole at a charge of +1 is bound hardly more deeply, if at all, than one that traps itself in the perfect crystal, which gains 0.93 eV with its self-interaction avoided. So it may belong or pass to the host, and that charge may not be stable. In the study in r²SCAN, the last electron at a charge of −3 is bound hardly more deeply, if at all, than one that traps itself in the perfect crystal, which gains 0.68 eV with its self-interaction avoided. So it may belong or pass to the host, and that charge may not be stable. In such a compound of W, HSE06's gap may be too wide as well as too narrow, and the levels' depths err with it.", "The remaining notes are on the crystal's structure and ground state.", "The crystal lies 25 meV per atom above another structure of this formula, a measured one (COD 7712111) in space group P2/c.", "The ground state's band edges weren't searched for again with spin–orbit coupling, so its gap with that may be too wide."]}, "run_times": {"this_property": ["Our DFT code, r²SCAN single point (36 atoms, 24 k-points): 34 s on 4 vCPUs (AMD EPYC).", "Our DFT code, HSE06 single point with band energies (36 atoms, 18 k-points, bands at 3 k-points): 5.7 min on 16 vCPUs (AMD EPYC).", "Our DFT code, r²SCAN single point with band energies (36 atoms, 54 k-points, bands at 4 k-points): 16 s on 16 vCPUs (AMD EPYC).", "Our DFT code, r²SCAN DFPT Γ-point phonons, permittivity and Born charges with their ground state (36 atoms, 24 k-points, further k-points of its own for the field's response): 3.0 min on 16 vCPUs (AMD EPYC).", "pydefect, finite-size charge corrections, 34 runs: 2 to 3 s each on 4 vCPUs (AMD EPYC), summing to 78 s.", "Its runs, timed or not, include those on the perfect crystal, and the semilocal search for the defect's structures."]}}